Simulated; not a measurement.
{"material": "amorphous Ti₀.₈Y₀.₂O₁.₉ on Si", "family": "amorphous insulators on silicon, germanium and other cubic channels", "design": {"channel": "Si", "host": "Ti", "guest": "Y", "share": 0.2, "nitrogen": 0}, "what": "one cell of amorphous Ti₀.₈Y₀.₂O₁.₉", "formula": "Ti32Y8O76", "method": "Quenched from the melt with the learned potential PET-MAD, which also gave the vibrations, and relaxed with its cell in r²SCAN (our DFT code). The gap with vibrations is from one snapshot, so its difference from the gap at rest is noisy. A gap is at Γ. It passes over one filled level for every 20 anions, and up to as many empty ones that are spread over fewer than ten atoms. The number of empty levels that are passed over is 1 in r²SCAN, 1 in HSE06, and in dielectric-dependent PBE0 1 at rest and 2 in the snapshot. So those four gaps may not all end on the same level. With 1 empty level passed over in each, and the same filled ones, the gaps would be 3.38, 4.56, 4.99 and 4.63 eV. Our DFT code is version 0.2.0, and VASP is version 6.6.1, in our patched build r10. PET-MAD gives forces in two ways, as the gradient of its energy and by a quicker direct prediction, which needn't agree with it. This cell was quenched with the gradient, and the glasses in the method's own check against measurements with the direct forces. The optical permittivity is from r²SCAN in VASP.", "check_against_measurements": {"summary": "This method failed its check, against internal photoemission from one group on 12 channels and photoemission from seven groups on silicon. Between channels, a change in the insulator's conduction edge over the channel's valence edge was 0.68 eV off (root mean square), where 0.5 was allowed and predicting no change gives 0.70. A change of insulator was 0.69 eV off for electrons, against 0.64, and 0.87 for holes, against 0.92. Without silica, both were about twice as far off as predicting no change. Against internal photoemission, the conduction edges of insulators other than silica lay 0.5 eV too low on silicon, on average, and 0.5 eV too high on germanium. Barriers for holes were 0.7 eV too high on average, and Al₂O₃'s and HfO₂'s on silicon 0.9 to 2.3 eV too high. Nine of the alloy channels weren't compared, SiGe among them. The channel's gap, which the barrier for electrons subtracts, is unchecked, as are the density, the permittivity and the bonds.", "properties": {}}, "caveats": ["By our own rule, a cell is partly crystallised if its cations' strongest Bragg peak is over half a perfect crystal's. Glassy ones have 0.15 to 0.4 of it, and some lie between.", "The hybrid's gaps of these glasses can miss those of real films by about 2 eV either way. Silica's is 9.9 eV against a measured 8.9 (Afanas'ev and Stesmans, 2000)."], "quench_ps": 14.7, "partly_crystallised": false, "density_g_cm3": 3.895, "optical_permittivity_zz": 4.655, "gap_ev": {"r2scan": 3.38, "hse06": 4.562, "dielectric_dependent_pbe0": 4.991, "dielectric_dependent_pbe0_with_vibrations": 4.824}, "cations": {"Ti": {"anions_around": 5.438, "median_bond_angstrom": 1.91}, "Y": {"anions_around": 7.625, "median_bond_angstrom": 2.368}}, "largest_force_left_ev_angstrom": 0.042, "structure_from_learned_potential": {"lattice_angstrom": [[11.457, 0.0, 0.0], [0.0, 11.457, 0.0], [0.0, 0.0, 11.457]], "sites_fractional": [["O", 0.323, 0.8233, 0.8977], ["O", 0.8955, 0.3295, 0.6869], ["O", 0.4425, 0.2821, 0.5729], ["O", 0.2296, 0.5586, 0.5204], ["Ti", 0.5999, 0.2498, 0.5712], ["O", 0.4865, 0.0013, 0.7656], ["O", 0.9836, 0.0235, 0.301], ["Ti", 0.9085, 0.6082, 0.3593], ["Y", 0.8858, 0.503, 0.8071], ["Ti", 0.0246, 0.8795, 0.3497], ["O", 0.9832, 0.9365, 0.5209], ["Ti", 0.9251, 0.7886, 0.8869], ["Ti", 0.2671, 0.055, 0.1444], ["O", 0.229, 0.0149, 0.8225], ["Ti", 0.1439, 0.0848, 0.6918], ["O", 0.3993, 0.2758, 0.8431], ["Ti", 0.6988, 0.5117, 0.5119], ["Y", 0.3857, 0.1794, 0.3912], ["Ti", 0.143, 0.6172, 0.6504], ["Ti", 0.002, 0.5916, 0.1144], ["O", 0.0615, 0.4963, 0.7169], ["O", 0.0518, 0.3554, 0.4816], ["O", 0.8014, 0.1083, 0.8204], ["O", 0.2747, 0.4117, 0.6779], ["Ti", 0.4016, 0.6588, 0.8286], ["Ti", 0.9165, 0.2242, 0.8421], ["O", 0.3551, 0.793, 0.5366], ["O", 0.3889, 0.0126, 0.4848], ["O", 0.5191, 0.7663, 0.8118], ["O", 0.7985, 0.3394, 0.8852], ["O", 0.1706, 0.6426, 0.0908], ["Ti", 0.8939, 0.3343, 0.5313], ["O", 0.6528, 0.123, 0.6534], ["O", 0.0454, 0.7967, 0.2022], ["O", 0.1058, 0.9943, 0.0979], ["O", 0.4596, 0.529, 0.7612], ["Y", 0.555, 0.9709, 0.5642], ["Ti", 0.7421, 0.8076, 0.4367], ["O", 0.2666, 0.6899, 0.7375], ["O", 0.0594, 0.7285, 0.7544], ["O", 0.6951, 0.9213, 0.7183], ["O", 0.1665, 0.905, 0.6539], ["O", 0.9276, 0.8958, 0.7562], ["O", 0.6491, 0.4954, 0.2131], ["O", 0.2937, 0.5294, 0.3161], ["Ti", 0.6508, 0.663, 0.232], ["O", 0.5125, 0.6828, 0.2864], ["O", 0.0226, 0.2214, 0.194], ["O", 0.8679, 0.6147, 0.2064], ["O", 0.4008, 0.046, 0.9839], ["O", 0.4095, 0.451, 0.1144], ["O", 0.6038, 0.9951, 0.1777], ["Y", 0.8444, 0.0371, 0.6238], ["Ti", 0.9771, 0.8105, 0.6212], ["O", 0.9627, 0.6309, 0.9709], ["O", 0.9805, 0.4354, 0.0934], ["Y", 0.4114, 0.6375, 0.4407], ["O", 0.5784, 0.1494, 0.4372], ["O", 0.055, 0.5456, 0.3191], ["O", 0.6492, 0.7369, 0.083], ["O", 0.4124, 0.1362, 0.1841], ["Ti", 0.4599, 0.9127, 0.8891], ["Ti", 0.2996, 0.1517, 0.8928], ["O", 0.1837, 0.1075, 0.5413], ["Ti", 0.7137, 0.8759, 0.102], ["O", 0.7302, 0.6359, 0.394], ["O", 0.5448, 0.5293, 0.5149], ["O", 0.6052, 0.7873, 0.5218], ["O", 0.0303, 0.3468, 0.8875], ["O", 0.6254, 0.2263, 0.1655], ["O", 0.2311, 0.4706, 0.9021], ["O", 0.7453, 0.5458, 0.6579], ["O", 0.0934, 0.8319, 0.9403], ["O", 0.5957, 0.3366, 0.7266], ["Ti", 0.1561, 0.8258, 0.0952], ["Ti", 0.6388, 0.3117, 0.8827], ["Ti", 0.1648, 0.3858, 0.7875], ["Ti", 0.9712, 0.0774, 0.1293], ["O", 0.1986, 0.3922, 0.1251], ["O", 0.7136, 0.3452, 0.508], ["Ti", 0.5615, 0.3851, 0.1576], ["Y", 0.0785, 0.1781, 0.388], ["O", 0.2275, 0.0939, 0.289], ["Ti", 0.1577, 0.4656, 0.4136], ["O", 0.2197, 0.1857, 0.022], ["Ti", 0.2807, 0.5316, 0.0384], ["O", 0.6114, 0.9432, 0.955], ["O", 0.1761, 0.8677, 0.3914], ["O", 0.0427, 0.6783, 0.5452], ["Ti", 0.0684, 0.3109, 0.0619], ["Y", 0.6769, 0.7245, 0.7048], ["O", 0.7319, 0.9714, 0.4583], ["Ti", 0.4261, 0.3733, 0.7176], ["O", 0.5913, 0.4024, 0.9946], ["O", 0.9681, 0.1695, 0.9875], ["O", 0.1939, 0.2203, 0.7745], ["O", 0.4626, 0.3391, 0.294], ["O", 0.8689, 0.4835, 0.4576], ["O", 0.6035, 0.1646, 0.9327], ["O", 0.8187, 0.6871, 0.8226], ["Ti", 0.5395, 0.1061, 0.0888], ["O", 0.8851, 0.1849, 0.4714], ["O", 0.9951, 0.1274, 0.7182], ["O", 0.2317, 0.3174, 0.3608], ["Ti", 0.6589, 0.0382, 0.8199], ["Ti", 0.3222, 0.3961, 0.2426], ["Ti", 0.2647, 0.9137, 0.5134], ["O", 0.3895, 0.6272, 0.9816], ["O", 0.9095, 0.7696, 0.3831], ["O", 0.8231, 0.7781, 0.5833], ["Y", 0.7207, 0.0959, 0.3055], ["O", 0.2901, 0.8942, 0.1445], ["O", 0.7225, 0.8249, 0.266], ["O", 0.8205, 0.0366, 0.1474], ["O", 0.8438, 0.8585, 0.0013], ["Ti", 0.1897, 0.8363, 0.8077]]}, "structure_after_r2scan": {"lattice_angstrom": [[11.624, -0.487, -0.167], [-0.487, 11.48, 0.033], [-0.167, 0.033, 11.072]], "sites_fractional": [["O", 0.31, 0.8204, 0.9157], ["O", 0.888, 0.3415, 0.6842], ["O", 0.4463, 0.277, 0.5734], ["O", 0.2208, 0.5663, 0.5192], ["Ti", 0.5999, 0.2449, 0.5734], ["O", 0.4837, 0.9912, 0.7614], ["O", 0.9664, 0.0223, 0.3081], ["Ti", 0.9233, 0.6273, 0.3779], ["Y", 0.8946, 0.5164, 0.8053], ["Ti", 0.0368, 0.8862, 0.29], ["O", 0.0056, 0.9863, 0.5609], ["Ti", 0.9246, 0.7952, 0.8985], ["Ti", 0.2567, 0.0499, 0.1615], ["O", 0.2214, 0.0068, 0.8079], ["Ti", 0.1208, 0.0761, 0.6815], ["O", 0.3976, 0.266, 0.8445], ["Ti", 0.7041, 0.513, 0.5063], ["Y", 0.3727, 0.1796, 0.4061], ["Ti", 0.1306, 0.6247, 0.6397], ["Ti", 0.9959, 0.5957, 0.1272], ["O", 0.0709, 0.4931, 0.7081], ["O", 0.0446, 0.3595, 0.476], ["O", 0.8002, 0.1107, 0.8262], ["O", 0.2767, 0.3842, 0.6638], ["Ti", 0.3936, 0.6418, 0.8172], ["Ti", 0.9187, 0.2351, 0.8359], ["O", 0.374, 0.7899, 0.5172], ["O", 0.3753, 0.0142, 0.5042], ["O", 0.5015, 0.7633, 0.7945], ["O", 0.8062, 0.3484, 0.8898], ["O", 0.1893, 0.6287, 0.0777], ["Ti", 0.8888, 0.3392, 0.5234], ["O", 0.6486, 0.1198, 0.6592], ["O", 0.0572, 0.7591, 0.1774], ["O", 0.0821, 0.9776, 0.1328], ["O", 0.463, 0.5272, 0.7467], ["Y", 0.5467, 0.959, 0.5599], ["Ti", 0.7469, 0.8189, 0.4335], ["O", 0.2579, 0.6924, 0.7356], ["O", 0.0483, 0.7254, 0.748], ["O", 0.6901, 0.9179, 0.7232], ["O", 0.1705, 0.8815, 0.6361], ["O", 0.9497, 0.9045, 0.7663], ["O", 0.6548, 0.4897, 0.2295], ["O", 0.299, 0.53, 0.3105], ["Ti", 0.6684, 0.6597, 0.2245], ["O", 0.5311, 0.6758, 0.275], ["O", 0.0194, 0.2205, 0.2023], ["O", 0.8694, 0.6199, 0.2141], ["O", 0.4048, 0.0389, 0.9792], ["O", 0.4134, 0.4429, 0.1105], ["O", 0.5986, 0.9918, 0.1827], ["Y", 0.8379, 0.0319, 0.6325], ["Ti", 0.988, 0.8295, 0.6174], ["O", 0.9614, 0.6324, 0.9728], ["O", 0.9747, 0.4341, 0.1082], ["Y", 0.4325, 0.636, 0.4317], ["O", 0.5684, 0.1431, 0.4409], ["O", 0.0567, 0.5564, 0.3179], ["O", 0.6638, 0.7326, 0.0747], ["O", 0.4073, 0.1159, 0.2027], ["Ti", 0.4557, 0.9047, 0.8909], ["Ti", 0.2929, 0.1414, 0.8936], ["O", 0.19, 0.1399, 0.5583], ["Ti", 0.7143, 0.8851, 0.0994], ["O", 0.7479, 0.6476, 0.4013], ["O", 0.5537, 0.5258, 0.5096], ["O", 0.6085, 0.7807, 0.5148], ["O", 0.0357, 0.3597, 0.8896], ["O", 0.616, 0.2279, 0.1775], ["O", 0.2585, 0.4797, 0.8774], ["O", 0.7531, 0.555, 0.6555], ["O", 0.0956, 0.8328, 0.9417], ["O", 0.5967, 0.3361, 0.733], ["Ti", 0.1821, 0.7914, 0.0782], ["Ti", 0.6496, 0.3105, 0.8911], ["Ti", 0.1705, 0.3785, 0.7769], ["Ti", 0.9623, 0.078, 0.1315], ["O", 0.2008, 0.3872, 0.1109], ["O", 0.7104, 0.3448, 0.5017], ["Ti", 0.5598, 0.3812, 0.1646], ["Y", 0.0662, 0.1737, 0.4007], ["O", 0.214, 0.0936, 0.3065], ["Ti", 0.1558, 0.4685, 0.4046], ["O", 0.2267, 0.1585, 0.0362], ["Ti", 0.2967, 0.5253, 0.0307], ["O", 0.6069, 0.9334, 0.9561], ["O", 0.164, 0.8669, 0.3818], ["O", 0.0201, 0.6804, 0.5327], ["Ti", 0.0547, 0.3191, 0.0661], ["Y", 0.67, 0.722, 0.7062], ["O", 0.7246, 0.9777, 0.4588], ["Ti", 0.4294, 0.3643, 0.7169], ["O", 0.5973, 0.4004, 0.9995], ["O", 0.971, 0.1733, 0.9871], ["O", 0.1801, 0.2134, 0.7967], ["O", 0.4531, 0.3363, 0.2998], ["O", 0.8706, 0.4891, 0.4538], ["O", 0.6086, 0.1594, 0.9398], ["O", 0.8139, 0.697, 0.8284], ["Ti", 0.5298, 0.0984, 0.0985], ["O", 0.8676, 0.1896, 0.4597], ["O", 0.9857, 0.1534, 0.7111], ["O", 0.2216, 0.3194, 0.3594], ["Ti", 0.6549, 0.0402, 0.8216], ["Ti", 0.3194, 0.3921, 0.2437], ["Ti", 0.2696, 0.8917, 0.5044], ["O", 0.4072, 0.6313, 0.9802], ["O", 0.9243, 0.7979, 0.3748], ["O", 0.8298, 0.8109, 0.585], ["Y", 0.722, 0.1145, 0.3142], ["O", 0.2849, 0.8907, 0.1544], ["O", 0.7307, 0.8295, 0.2617], ["O", 0.8076, 0.048, 0.1467], ["O", 0.8515, 0.8734, 0.0109], ["Ti", 0.1881, 0.8333, 0.8067]]}, "run_times": ["r²SCAN and HSE06 on the channel's crystal in our DFT code (8 atoms): 26 s on 16 vCPUs (Intel Xeon).", "melt and quench of the insulator on the channel with PET-MAD, 10 runs (220 atoms): 1,236 to 2,366 s each on 16 vCPUs (AMD EPYC).", "r²SCAN relaxation of the stack in our DFT code, 10 runs (220 atoms): 119 to 293 s each on 16 vCPUs (AMD EPYC, Intel Xeon).", "melt, quench and vibrations of the glass with PET-MAD, on its energy's gradient, 6 runs (116 atoms): 3,520 to 4,761 s each on 4 vCPUs (AMD EPYC).", "r²SCAN relaxation of the glass in our DFT code, 6 runs (116 atoms): 169 to 1,050 s each on 16 vCPUs (AMD EPYC, Intel Xeon).", "levels of the glass in our DFT code, once with HSE06 and twice with dielectric-dependent PBE0, 6 runs (116 atoms): 367 to 795 s each on 16 vCPUs (AMD EPYC, Intel Xeon)."]}